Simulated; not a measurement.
{"title": "A matched pair for the selective deposition of HfO₂: Hf(NMe₂)₄, with hexyne as the inhibitor, on W(110) and on ZrO₂", "precursor": "Hf(NMe₂)₄ [tetrakis(dimethylamido)hafnium]", "inhibitor": "hexyne [3-hexyne]", "co-reactant": "H₂O [water]", "series": ["Selective deposition: Hf(NMe₂)₄ [tetrakis(dimethylamido)hafnium], after each inhibitor, on two surfaces. The first is bare W(110), and the second is hydroxylated monoclinic ZrO₂(-111), with 4.5 bridging OH per nm²", "Selective deposition: Hf(NMe₂)₄ [tetrakis(dimethylamido)hafnium], after hexyne [3-hexyne], on two surfaces. The first is bare W(110), and the second is each member in turn"], "method": "Plane-wave PAW DFT, on periodic slabs. Learned potentials quenched any glass and proposed the poses and paths, and r²SCAN+rVV10 refined the lowest, so it gives the structures, bond lengths and charges. The other functionals' energies are single points on those structures, with hybrids only where the slab has a gap. A lower pose or path may exist, and only a few sorts of first reaction were searched. On a layer those were up to three sorts at what is left of the surface, and one attack on the inhibitor.", "known_errors": "Such calculations failed our test of whether they predict a measured selectivity. A kinetic rule, which we fixed beforehand, turned their energies into a call of growth on one surface, on the other, or with no selectivity. It was right for 22 of 50 published cases (44%), where always saying “no selectivity” is right for 25. Of the 25 selective cases it got 6 and had 3 backwards, and it called 9 of the other 25 selective. Where all the functionals agreed it was right for 19 of 38. On 24 further cases it got 11, as does that same guess. This tests the slabs, the energies and that rule together, and says nothing of any one energy's accuracy. The simpler comparisons of rates that are given here weren't tested themselves, and neither they nor the methods' agreement should be read as a forecast of whether or where a film grows. Each surface is one small, ideal patch, which is taken to stay as it is. A rate is that of the most reactive site that was found, however scarce, so a face with few such sites can seem as reactive as one with many. Steps, grain boundaries, dirt, later reactions, the precursor's decomposition in the gas and the growth of nuclei are left out, so a ratio of first steps' rates isn't a film's selectivity. This method's transition states missed our check against measurements: r²SCAN+rVV10 put 18 of 19, mostly of small molecules on silicon and metals, lower against the gas than experiments do, and was off by 0.38 eV on average (76% of their mean size, or 3.7 decades in a rate at 250 °C), and rev-vdW-DF2 by 0.30 eV (59%). A second check judged r²SCAN+rVV10's mean errors by pass marks that we fixed beforehand. Its measurements are mostly of small molecules, and its desorptions mostly of weakly bound ones, near 200 K. The 55 free-energy barriers to desorption from metals were 22% off, mostly too high, which passes, but is no better than guessing one value for all (rev-vdW-DF2 was 30% off, mostly too low, and misses). Without Au and Ag r²SCAN+rVV10's error is 32%, which would miss. The 31 on bare oxides and graphite were 18% off, which passes (rev-vdW-DF2 was 29% off, and misses). The 20 prefactors of desorption were 1.5 decades off, mostly too high, which only just passes, but is no better than guessing one value for all. The 16 free-energy barriers to a first reaction on metals were 26% off, mostly too low, which misses (rev-vdW-DF2 was 26% off, mostly too low, and misses). The 14 free-energy barriers to a layer's decomposition on metals were 51% off, mostly too high, which misses, and is no better than guessing one value for all (rev-vdW-DF2 was 50% off, and misses). The worst was four times too high, in a perfect layer that left its fragments no free site, and 3 more layers gave no value. The 10 chances that a precursor reacts at a collision were 4.2 decades off, too high in 8, which misses, and is no better than guessing one value for all (rev-vdW-DF2 was 4.0 decades off, too high in 8, and misses). About half of those references are our estimates from the dose that saturates a face, whereas the calculation is for its best site. The 12 chances that H₂ or CH₄ reacts at a collision with a metal were 1.6 decades off, too high in 12, which passes (rev-vdW-DF2 was 1.0 decades off, too high in 10, and passes). The 43 full layers' densities were 27% off, which misses. On metals the outcome was right for 42 of 43 molecules that react on heating, and 18 of 27 that leave whole, which misses. Another 5 of its slowest cases hadn't ended. No rate was checked for a precursor of Mo, Ru or Hf, on a native oxide, or for any precursor on a layer.", "definitions": "Energies are electronic ones, in eV, with no zero-point term. A binding energy, a top and a reaction energy count from the surface and the molecule apart, and are negative where they lie lower. A reaction's top is its highest saddle, or what stands in for one, and its products may lie higher still. Its barrier is that top above the whole molecule's bound state, as it's given. No barrier was searched between that state and the gas or a path's start, so the desorption barrier is taken as the binding's size. A reaction's values are those of the site where its path was followed, and its product may lie lower at another. A table of the fastest reaction's rates takes each method's own fastest at each temperature. But on a layer each reaction's way in from the gas was followed too, and gives the top where it's the harder step. A layer's loss counts from the intact layer, with any co-reactant apart. It's that of one of the better-held molecules, so a weaker one may go sooner, and the last ones later. A method that has no value for it is given r²SCAN+rVV10's in the fates. Those and the uptakes are a freshly dosed layer's, before any co-reactant. A star marks what is bound to the surface, and ·H a molecule or ligand that has taken up a hydrogen.", "rates": {"about": "Rates are by transition-state theory, from each named method's energies on r²SCAN+rVV10's structures, with a value for each temperature. The spread is the range of the methods' logarithms. rev-vdW-DF2 and optB88-vdW are close kin, so their agreement shows little. Gases are ideal, with their translation, rigid rotation, symmetry number and spin. Calculated vibrations are r²SCAN+rVV10's harmonic ones, of the whole molecule and of the surface's light atoms that it engages. A small imaginary one counts as real, and any under 50 cm⁻¹ is raised to that. Estimated vibrations come from a rule of ours, which turns a gas's rigid motions into soft vibrations and is fitted to calculated ones, so their prefactors are only typical ones. On 919 calculated states, most of them outside that fit, it misses the free energy's thermal part by 12% on average (about 13-fold in a rate at 280 °C), and by far more with bulky ligands, so it's shifted to match a like calculated state where there is one. For a bulky precursor that is bonded or reacting on an insulator's layer, that shift instead comes from fits of ours to how tightly its structure is held, made on about 4,000 calculated states. With each face left out in turn, they miss those states' thermal part by 5% on average (about threefold in a rate at 250 °C). They're less sure in the most crowded states, and at a top that is no saddle. On a conductor's layer the same fits are used, and are less sure, since they were made on insulators. They're corrected there by half of their mean miss on the clean face, for that precursor or else for others. Every site is taken to cover 0.2 nm², to match the calculated one, to ignore its neighbours and to trap each molecule that strikes it while it's empty. Desorption follows from that by detailed balance. “At once” marks a constant over kT/h, about 10¹³ s⁻¹, where this theory fails and no spread is given. A reaction's rate is how fast an unreacted site is converted for good, if that were its only reaction. A product can fall back until its by-product leaves, or until a further step uses it up, which is assumed to take a second. Only the time that a site spends unreacted is counted, so a rate can exceed that step's. A layer's group that leaves as a molecule counts as lost only once it's in the gas. An H atom that splits off an arriving molecule on a metal is assumed not to return. The rate includes the wait for a molecule, so it can't exceed the collisions, and methods that all reach that limit may still differ on the barrier. Tunnelling, other conformers and a weakly bound molecule's free gliding are left out, so the spread isn't the whole error. These are single steps on an ideal face, and not rates of growth.", "celsius": [150, 250, 350], "pressures_Pa": {"precursor": 10, "inhibitor": 100, "co-reactant": 100}}, "surfaces": {"W(110)": {"is": "bare W(110)", "work_function_eV": {"r²SCAN+rVV10": 4.99}}, "ZrO₂": {"is": "hydroxylated monoclinic ZrO₂(-111), with 4.5 bridging OH per nm²", "note": "Every OH bridges two Zr, whereas half of those on the like face of HfO₂ are terminal, so the two differ in their sites as well as their cation.", "slab's_band_edges_from_the_vacuum_eV": {"r²SCAN+rVV10": {"highest_filled": -6.52, "lowest_empty": -2.09}, "HSE06-D3(BJ)": {"highest_filled": -7.22, "lowest_empty": -1.67}}}}, "precursor_on_the_clean_surfaces": {"W(110)": {"cell": "1.13 nm², 64 atoms before the gas, 3×3 k-points and 510 eV", "whole_molecule": {"held_by": "3 bonds between its Hf and the face's W and 3 bonds between its N and the face's W", "shortest_distances_Å": {"its Hf to the face's W": 2.97, "its N to the face's W": 2.3}, "its_most_stretched_bond": "Hf–N, by 7%", "bader_charge_of_the_bound_molecule_e": -0.37, "binding_energy_eV": {"r²SCAN+rVV10": -4.02, "rev-vdW-DF2": -3.41, "optB88-vdW": -3.36, "spread": "0.66 eV (16%)"}, "vibrations": "calculated", "desorption": {"log10_prefactor_per_second_at_250_C": 23.8, "log10_rate_constant_per_second": {"r²SCAN+rVV10": [-23.7, -14.6, -8.5], "rev-vdW-DF2": [-16.6, -8.8, -3.6], "optB88-vdW": [-15.9, -8.3, -3.2], "spread": [7.8, 6.3, 5.3]}}}, "fastest_reaction_by_r²SCAN+rVV10_at_250_C": {"equation": "Hf(NMe₂)₄ → C₈H₂₃HfN₄* + H*, by C–H scission", "sort": "scission of one of its C–H bonds", "lengths_at_its_top_Å": {"C–H, parting": 1.48}, "bader_charge_of_the_gas's_atoms_at_its_end_e": -1.24, "barrier_eV": {"r²SCAN+rVV10": 0.4, "rev-vdW-DF2": 0.37, "optB88-vdW": 0.44, "spread": "0.07 eV (18%)"}, "top_eV": {"r²SCAN+rVV10": -3.62, "rev-vdW-DF2": -3.04, "optB88-vdW": -2.92, "spread": "0.70 eV (19%)"}, "vibrations": "calculated", "log10_prefactor_per_second_at_250_C": 13.2}, "log10_rate_of_the_fastest_reaction_per_site_per_second": {"r²SCAN+rVV10": [4.1, 4.1, 4.0], "rev-vdW-DF2": [4.1, 4.1, 4.0], "optB88-vdW": [4.1, 4.1, 4.0], "spread": [0.0, 0.0, 0.0]}, "other_reactions": [{"equation": "Hf(NMe₂)₄ → Hf(NMe₂)₃* + NMe₂*", "doubts": ["Some of these results are doubtful; see the notes after them."], "notes_on_the_results": {"doubts": ["At 250 °C its product mostly falls back.", "One of its bonds parts where no saddle was located, so its saddle is that of another stage."]}}]}, "ZrO₂": {"cell": "1.33 nm², 126 atoms before the gas, 1×1 k-points and 540 eV", "doubts": ["Some of these results are doubtful; see the notes after them."], "whole_molecule": {"held_by": "2 bonds between its Hf and the face's O, 2 bonds between its N and the face's Zr and 1 hydrogen bond between its N and the face's H", "shortest_distances_Å": {"its Hf to the face's O": 2.16, "its N to the face's Zr": 2.42, "its N to the face's H": 1.93}, "its_most_stretched_bond": "Hf–N, by 14%", "bader_charge_of_the_bound_molecule_e": 0.07, "binding_energy_eV": {"r²SCAN+rVV10": -2.99, "rev-vdW-DF2": -2.35, "optB88-vdW": -2.74, "HSE06-D3(BJ)": -3.18, "ωB97M-V": -3.26, "spread": "0.91 eV (30%)"}, "vibrations": "calculated", "desorption": {"log10_prefactor_per_second_at_250_C": 25.3, "log10_rate_constant_per_second": {"r²SCAN+rVV10": [-8.6, -2.1, 2.3], "rev-vdW-DF2": [-1.0, 4.0, 7.4], "optB88-vdW": [-5.6, 0.3, 4.3], "HSE06-D3(BJ)": [-10.9, -3.9, 0.7], "ωB97M-V": [-11.8, -4.7, 0.1], "spread": [10.8, 8.7, 7.3]}}}, "fastest_reaction_by_r²SCAN+rVV10_at_250_C": {"equation": "O–H* + Hf(NMe₂)₄ → O–Hf(NMe₂)₃* + HNMe₂", "doubts": ["Its top is the highest structure on the lowest way through all that DFT's search calculated, and may be no true saddle.", "Some of these results are doubtful; see the notes after them."], "sort": "exchange of its NMe₂ with the face's O–H", "lengths_at_its_top_Å": {"O–H, parting": 1.19, "H–N, forming": 1.36, "Hf–O, forming": 2.13}, "barrier_eV": {"r²SCAN+rVV10": 0.15, "rev-vdW-DF2": 0.12, "optB88-vdW": 0.14, "HSE06-D3(BJ)": 0.16, "ωB97M-V": 0.25, "spread": "0.13 eV (87%)"}, "top_eV": {"r²SCAN+rVV10": -2.84, "rev-vdW-DF2": -2.23, "optB88-vdW": -2.6, "HSE06-D3(BJ)": -3.02, "ωB97M-V": -3.0, "spread": "0.79 eV (28%)"}, "reaction_energy_with_the_by_product_in_the_gas_eV": {"r²SCAN+rVV10": -3.19, "rev-vdW-DF2": -2.72, "optB88-vdW": -2.97, "HSE06-D3(BJ)": -3.5, "ωB97M-V": -3.37, "spread": "0.78 eV (24%)"}, "desorption_barrier_of_the_by_product_eV": {"r²SCAN+rVV10": 0.72, "rev-vdW-DF2": 0.64, "optB88-vdW": 0.77, "HSE06-D3(BJ)": 0.72, "ωB97M-V": 0.7, "spread": "0.13 eV (18%)"}, "vibrations": "calculated", "log10_prefactor_per_second_at_250_C": 12.8, "notes_on_the_results": {"doubts": ["An approximate top stands in for its transition state, so its rate is rough."]}}, "log10_rate_of_the_fastest_reaction_per_site_per_second": {"r²SCAN+rVV10": [4.1, 4.1, 4.0], "rev-vdW-DF2": [4.1, 4.1, 4.0], "optB88-vdW": [4.1, 4.1, 4.0], "HSE06-D3(BJ)": [4.1, 4.1, 4.0], "ωB97M-V": [4.1, 4.1, 4.0], "spread": [0.0, 0.0, 0.0]}, "other_reactions": [{"equation": "Hf(NMe₂)₄ → Hf(NMe₂)₃* + NMe₂*", "notes_on_the_results": {"doubts": ["At 250 °C its product mostly falls back."]}}], "notes_on_the_results": {"doubts": ["The face has rearranged under the bound molecule, in that 1 of its Zr–O bonds parted. The binding includes that, and no barrier to it was searched for."]}}}, "inhibitor_on_the_clean_surfaces": {"W(110)": {"cell": "1.13 nm², 64 atoms before the gas, 3×3 k-points and 510 eV", "whole_molecule": {"held_by": "6 bonds between its C and the face's W", "shortest_distances_Å": {"its C to the face's W": 2.14}, "its_most_stretched_bond": "C–C, by 18%", "bader_charge_of_the_bound_molecule_e": -1.23, "binding_energy_eV": {"r²SCAN+rVV10": -5.03, "rev-vdW-DF2": -4.49, "optB88-vdW": -4.3, "spread": "0.73 eV (15%)"}, "vibrations": "calculated", "desorption": {"log10_prefactor_per_second_at_250_C": 19.1, "log10_rate_constant_per_second": {"r²SCAN+rVV10": [-40.7, -29.2, -21.5], "rev-vdW-DF2": [-34.2, -24.0, -17.1], "optB88-vdW": [-31.9, -22.2, -15.6], "spread": [8.8, 7.0, 5.9]}}}, "fastest_reaction_by_r²SCAN+rVV10_at_250_C": {"equation": "hexyne → C₆H₉* + H*, by C–H scission", "doubts": ["Some of these results are doubtful; see the notes after them."], "sort": "scission of one of its C–H bonds", "lengths_at_its_top_Å": {"C–H, parting": 1.64}, "bader_charge_of_the_gas's_atoms_at_its_end_e": -1.89, "barrier_eV": {"r²SCAN+rVV10": 0.53, "rev-vdW-DF2": 0.49, "optB88-vdW": 0.55, "spread": "0.06 eV (11%)"}, "top_eV": {"r²SCAN+rVV10": -4.5, "rev-vdW-DF2": -3.99, "optB88-vdW": -3.75, "spread": "0.75 eV (17%)"}, "vibrations": "calculated", "log10_prefactor_per_second_at_250_C": 13.4, "notes_on_the_results": {"doubts": ["By r²SCAN+rVV10 at 250 °C its H could return within a second, so its rate holds only if that H is carried off.", "Its reaction energy is that of a lower form of the product, to which no way was calculated."]}}, "log10_rate_of_the_fastest_reaction_per_site_per_second": {"r²SCAN+rVV10": [5.5, 5.4, 5.4], "rev-vdW-DF2": [5.5, 5.4, 5.4], "optB88-vdW": [5.5, 5.4, 5.4], "spread": [0.0, 0.0, 0.0]}}, "ZrO₂": {"cell": "1.33 nm², 126 atoms before the gas, 1×1 k-points and 540 eV", "whole_molecule": {"held_by": "no bond or hydrogen bond, going by distances", "shortest_distances_Å": {"its H to the face's Zr": 2.79}, "bader_charge_of_the_bound_molecule_e": 0.0, "binding_energy_eV": {"r²SCAN+rVV10": -0.81, "rev-vdW-DF2": -0.67, "optB88-vdW": -0.88, "HSE06-D3(BJ)": -0.95, "ωB97M-V": -0.86, "spread": "0.28 eV (35%)"}, "vibrations": "calculated", "desorption": {"log10_prefactor_per_second_at_250_C": 17.1, "log10_rate_constant_per_second": {"r²SCAN+rVV10": [8.6, 10.2, 11.3], "rev-vdW-DF2": [10.2, 11.6, 12.4], "optB88-vdW": [7.7, 9.5, 10.7], "HSE06-D3(BJ)": [6.9, 8.9, 10.2], "ωB97M-V": [8.0, 9.8, 10.9], "spread": [3.3, 2.7, 2.2]}}}, "fastest_reaction_by_r²SCAN+rVV10_at_250_C": {"equation": "O–H* + hexyne → O–(hexyne·H)*", "doubts": ["Some of these results are doubtful; see the notes after them."], "sort": "addition of the face's O–H across its C≡C bond", "lengths_at_its_top_Å": {"O–C, forming": 2.04}, "bader_charge_of_the_gas's_atoms_at_its_end_e": 0.6, "barrier_eV": {"r²SCAN+rVV10": 1.13, "rev-vdW-DF2": 1.1, "optB88-vdW": 1.15, "HSE06-D3(BJ)": 1.24, "ωB97M-V": 1.28, "spread": "0.18 eV (16%)"}, "top_eV": {"r²SCAN+rVV10": 0.32, "rev-vdW-DF2": 0.43, "optB88-vdW": 0.27, "HSE06-D3(BJ)": 0.29, "ωB97M-V": 0.43, "spread": "0.16 eV (50%)"}, "vibrations": "calculated", "log10_prefactor_per_second_at_250_C": 11.9, "notes_on_the_results": {"doubts": ["Its top is that of an earlier step, on the one way that DFT traced back from its path's start, and another way might be lower.", "A path with a saddle 0.34 eV lower was passed over, for its poorer product or its other stages.", "Its reaction energy is that of a lower form of the product, to which no way was calculated."]}}, "log10_rate_of_the_fastest_reaction_per_site_per_second": {"r²SCAN+rVV10": [-4.3, -3.6, -4.8], "rev-vdW-DF2": [-5.7, -4.8, -6.0], "optB88-vdW": [-3.7, -3.6, -5.2], "HSE06-D3(BJ)": [-4.0, -3.2, -3.3], "ωB97M-V": [-5.6, -4.9, -6.1], "spread": [2.0, 1.7, 2.8]}, "other_reactions": [{"equation": "hexyne → C₆H₁₀*, with new covalent bonds", "doubts": ["Its top is the highest structure on the lowest way through all that DFT's search calculated, and may be no true saddle."], "notes_on_the_results": {"doubts": ["At 250 °C its product mostly falls back."]}}]}}, "inhibitor_layers": {"W(110)": {"form": "a layer of C₆H₉ from hexyne, held by C–W bonds (hexyne → C₆H₉* + ½ H₂)", "molecules_in_the_cell": 5, "molecules_per_nm2": 3.4, "height_Å": 4.8, "bonds_to_the_face": {"C–W": {"for_each_molecule": 7.0, "mean_Å": 2.26}}, "share_of_the_face_hidden_from_above": 0.96, "widest_opening_from_above_Å": 1.0, "widest_opening_with_one_missing_Å": 3.5, "energy_of_adding_the_first_eV": {"r²SCAN+rVV10": -4.07, "rev-vdW-DF2": -3.72, "optB88-vdW": -3.58, "spread": "0.49 eV (12%)"}, "loss_by_H₂O": {"equation": "C₆H₉* + H₂O → hexyne + OH*", "doubts": ["Some of these results are doubtful; see the notes after them."], "top_eV": {"rev-vdW-DF2": -0.11, "optB88-vdW": -0.09}, "note": "In r²SCAN+rVV10 its top is crossed far faster than this, and the rate is set by the escape of what leaves.", "reaction_energy_with_the_by_product_adsorbed_eV": {"rev-vdW-DF2": -1.01, "optB88-vdW": -1.09}, "reaction_energy_with_the_by_product_in_the_gas_eV": {"r²SCAN+rVV10": 2.38, "rev-vdW-DF2": 2.11, "optB88-vdW": 1.95, "spread": "0.43 eV (18%)"}, "vibrations": "calculated", "log10_rate_per_molecule_per_second": {"rev-vdW-DF2": [-16.5, -11.5, -8.2], "optB88-vdW": [-15.2, -10.1, -7.0]}, "notes_on_the_results": {"doubts": ["The layer is crowded, in that its weakest molecule gains 1.1 eV less than a lone one in r²SCAN+rVV10. Any one molecule's loss can relieve that, so a fast loss may only thin the layer."]}}}, "ZrO₂": {"form": "a layer of C₆H₁₁ from hexyne, held by C–O and C–Zr bonds, in place of some of the face's H (hexyne + H* → C₆H₁₁*)", "doubts": ["Some of these results are doubtful; see the notes after them."], "molecules_in_the_cell": 4, "molecules_per_nm2": 3.0, "height_Å": 4.1, "bonds_to_the_face": {"C–Zr": {"for_each_molecule": 1.0, "mean_Å": 2.7}, "C–O": {"for_each_molecule": 1.0, "mean_Å": 1.33}}, "share_of_the_face_hidden_from_above": 0.93, "widest_opening_from_above_Å": 1.7, "widest_opening_with_one_missing_Å": 4.0, "face's_protons_left_in_the_cell": {"O–H": 2}, "energy_of_adding_the_first_eV": {"r²SCAN+rVV10": -1.97, "rev-vdW-DF2": -1.78, "optB88-vdW": -1.91, "HSE06-D3(BJ)": -2.11, "ωB97M-V": -1.86, "spread": "0.33 eV (17%)"}, "notes_on_the_results": {"doubts": ["By r²SCAN+rVV10 this form wouldn't be taken up in 100 s at 100 Pa and then stay for a second, between 100 and 300 °C, so the layer may not form.", "Its first molecule's energy is -1.97 eV in r²SCAN+rVV10, where the separate calculation of its reactions on the clean face gave -1.25, at another site or in another pose or cell."]}}}, "precursor_on_a_full_layer": {"W(110)": {"cell": "1.48 nm², with 159 atoms in the slab and its layer, 2×2 k-points and a cutoff of 510 eV", "not_searched": ["No attack on the inhibitor was searched, since none of the usual sorts suits it and this precursor."], "whole_molecule": {"held_by": "no bond or hydrogen bond, going by distances", "shortest_distances_Å": {"its H to an inhibitor's H": 2.26}, "height_of_its_Hf_above_the_undisturbed_layer's_highest_heavy_atom_Å": 3.5, "bader_charge_of_the_bound_molecule_e": 0.02, "binding_energy_eV": {"r²SCAN+rVV10": -0.74, "rev-vdW-DF2": -0.62, "optB88-vdW": -0.92, "spread": "0.30 eV (41%)"}, "vibrations": "estimated", "desorption": {"log10_rate_constant_per_second": {"r²SCAN+rVV10": [11.6, "at once", "at once"], "rev-vdW-DF2": ["at once", "at once", "at once"], "optB88-vdW": [9.5, 11.4, 12.6]}}}, "fastest_reaction_by_r²SCAN+rVV10_at_250_C": {"equation": "Hf(NMe₂)₄ → C₈H₂₃HfN₄* + H*, by C–H scission", "doubts": ["Some of these results are doubtful; see the notes after them."], "sort": "scission of one of its C–H bonds", "lengths_at_its_top_Å": {"C–H, parting": 1.83}, "barrier_eV": {"r²SCAN+rVV10": 1.79, "rev-vdW-DF2": 1.81, "optB88-vdW": 1.8, "spread": "0.02 eV (1%)"}, "top_eV": {"r²SCAN+rVV10": 1.05, "rev-vdW-DF2": 1.19, "optB88-vdW": 0.89, "spread": "0.30 eV (29%)"}, "reaction_energy_eV": {"r²SCAN+rVV10": 0.12, "rev-vdW-DF2": 0.27, "optB88-vdW": 0.02, "spread": "0.25 eV (208%)"}, "vibrations": "estimated", "log10_prefactor_per_second_at_250_C": 11.0, "notes_on_the_results": {"doubts": ["By r²SCAN+rVV10 at 250 °C its H could return within a second, so its rate holds only if that H is carried off.", "Its saddle wasn't followed down to the reactants and the products.", "Its product has a HfC₈H₂₃N₄ with no bond to the face or the layer. Whether that would stay wasn't calculated."]}}, "log10_rate_of_the_fastest_reaction_per_site_per_second": {"r²SCAN+rVV10": [-15.5, -13.3, -11.9], "rev-vdW-DF2": [-17.1, -14.6, -13.0], "optB88-vdW": [-13.5, -11.8, -10.5], "spread": [3.6, 2.8, 2.5]}}, "ZrO₂": "It isn't given here, since this layer isn't shown to stay at any of these temperatures, by any of the methods."}, "precursor_on_a_layer_with_one_molecule_missing": {"W(110)": {"cell": "1.48 nm², with 144 atoms in the slab and its layer, 2×2 k-points and a cutoff of 510 eV", "not_searched": ["No attack on the inhibitor was searched, since none of the usual sorts suits it and this precursor."], "whole_molecule": {"held_by": "no bond or hydrogen bond, going by distances", "shortest_distances_Å": {"its H to the face's W": 3.13}, "height_of_its_Hf_above_the_undisturbed_layer's_highest_heavy_atom_Å": 2.3, "bader_charge_of_the_bound_molecule_e": 0.0, "binding_energy_eV": {"r²SCAN+rVV10": -0.89, "rev-vdW-DF2": -0.73, "optB88-vdW": -1.06, "spread": "0.33 eV (37%)"}, "vibrations": "estimated", "desorption": {"log10_prefactor_per_second_at_250_C": 19.1, "log10_rate_constant_per_second": {"r²SCAN+rVV10": [9.9, 11.6, 12.8], "rev-vdW-DF2": [11.8, "at once", "at once"], "optB88-vdW": [7.8, 10.0, 11.4], "spread": [4.0, null, null]}}}, "fastest_reaction_by_r²SCAN+rVV10_at_250_C": {"equation": "Hf(NMe₂)₄ → C₈H₂₃HfN₄* + H*, by C–H scission", "doubts": ["Some of these results are doubtful; see the notes after them."], "sort": "scission of one of its C–H bonds", "lengths_at_its_top_Å": {"C–H, parting": 1.57}, "barrier_eV": {"r²SCAN+rVV10": 0.71, "rev-vdW-DF2": 0.8, "optB88-vdW": 0.92, "spread": "0.21 eV (30%)"}, "top_eV": {"r²SCAN+rVV10": -0.18, "rev-vdW-DF2": 0.07, "optB88-vdW": -0.14, "spread": "0.25 eV (139%)"}, "vibrations": "estimated", "log10_prefactor_per_second_at_250_C": 11.3, "notes_on_the_results": {"doubts": ["By r²SCAN+rVV10 at 250 °C its H could return within a second, so its rate holds only if that H is carried off."]}}, "log10_rate_of_the_fastest_reaction_per_site_per_second": {"r²SCAN+rVV10": [-0.6, -1.3, -1.7], "rev-vdW-DF2": [-3.6, -3.7, -3.7], "optB88-vdW": [-1.0, -1.6, -1.9], "spread": [3.0, 2.4, 2.0]}, "other_reactions": [{"equation": "Hf(NMe₂)₄ → Hf(NMe₂)₃* + NMe₂*", "notes_on_the_results": {"doubts": ["At 250 °C its product mostly falls back."]}}]}, "ZrO₂": "It isn't given here, since this layer isn't shown to stay at any of these temperatures, by any of the methods."}, "comparison": {"about": "These are calculated steps on ideal slabs, and no forecast of whether or where a film grows, even where the methods agree. A rule that we built on such steps called 22 of 50 published cases of selective deposition rightly (44%), where always saying “no selectivity” gets 25. What follows comes from the same states as the rates above. The precursor's uptake is how often an empty site gains it for at least a second. Where the bound molecule stays that long, every collision is assumed to count, less any that a calculated saddle before that state turns back. Otherwise it's the collisions times the chance of its likeliest reaction that leaves its central atom there. It has a range where a product can fall back or carry that atom off, or where the whole molecule, if it ignored its neighbours, would fill most sites but leaves within a second, as the further step that uses that state up takes a second or no time. Where r²SCAN+rVV10 has a by-product leave within that second, its calculated exit is the further step, and gives no range. By our own criterion the inhibitor stays where a lone molecule takes the layer's form within 100 s at 100 Pa, and then can't return to the gas within a second. A form that loses an H to a metal, or an acidic one to a bare metallic nitride's N or a metal's adsorbed O (whose hop to the metal is assumed), stays instead unless it's over 0.2 eV uphill in free energy, with that H adsorbed or gone as H₂ at 0.1 Pa, and always where we lack the H's energy. The layer is then taken to be complete, unless heat removes one of its molecules, or takes one over the top of a scission on a metal (other than a β hydrogen's), within a second, which may only thin it, and the precursor then has no rate. Nor has it where a form that wouldn't last crosses such a top, or loses one of two fragments other than H, sooner than it returns to the gas. Otherwise, where no form stays the surface is taken to be clean, though a few molecules may still break there, and where only another form does, whose layer wasn't calculated, the precursor has no rate. A layer is full by our own cut-off on what a further molecule gains, and a missing molecule's site is as it was before the inhibitor came. Further bonds, cross-links and reactions of a molecule's leftover ligands are left out, and only a few sorts of loss were searched. A form that has given off a by-product is assumed not to return, though on a hydroxylated oxide it might, by taking a neighbouring OH's proton.", "the_inhibitor's_fate": {"W(110)": {"note": "These leave out its decomposition, which has no calculated rate.", "r²SCAN+rVV10": ["stays unless it decomposes", "stays unless it decomposes", "stays unless it decomposes"], "rev-vdW-DF2": ["stays unless it decomposes", "stays unless it decomposes", "stays unless it decomposes"], "optB88-vdW": ["stays unless it decomposes", "stays unless it decomposes", "stays unless it decomposes"]}, "ZrO₂": {"r²SCAN+rVV10": ["doesn't stay by the paths that were found", "doesn't stay by the paths that were found", "doesn't stay by the paths that were found"], "rev-vdW-DF2": ["doesn't stay by the paths that were found", "doesn't stay by the paths that were found", "doesn't stay by the paths that were found"], "optB88-vdW": ["doesn't stay by the paths that were found", "doesn't stay by the paths that were found", "doesn't stay by the paths that were found"], "HSE06-D3(BJ)": ["doesn't stay by the paths that were found", "doesn't stay by the paths that were found", "doesn't stay by the paths that were found"], "ωB97M-V": ["doesn't stay by the paths that were found", "doesn't stay by the paths that were found", "doesn't stay by the paths that were found"]}}, "log10_of_the_precursor's_uptake_on_W(110)_over_that_on_ZrO₂": {"without the inhibitor": {"r²SCAN+rVV10": [0.0, 0.0, 0.0], "rev-vdW-DF2": [0.0, 0.0, 0.0], "optB88-vdW": [0.0, 0.0, 0.0], "spread": [0.0, 0.0, 0.0]}}, "at_250_C": {"the inhibitor": "By r²SCAN+rVV10, on W(110) the inhibitor stays unless it decomposes, and on ZrO₂ it doesn't stay by the paths that were found. On W(110) no rate is given for the layer's loss by heat. On ZrO₂ the inhibitor would react in about 10^3.6 s, so a longer dose or a slightly lower barrier would leave some of it. ", "without the inhibitor": "By r²SCAN+rVV10, on W(110) the precursor binds by 4.0 eV and stays, and is assumed to be taken up at every collision, which is an upper limit, as any barrier on its way in is left out. On ZrO₂ the precursor binds by 3.0 eV and stays, and is assumed to be taken up at every collision, which is an upper limit, as any barrier on its way in is left out. On ZrO₂ the face has to rearrange to reach its bound state. Its calculated uptake is within tenfold on the two by all 3 methods. It's over 1 s⁻¹ on both by all 3 methods."}}, "run_times": {"about": "Measured hours of all the calculations that this pair draws on, most of which other records share. A card is a GPU.", "programs": ["dft", "dft", "PET-MAD-S 1.6.0", "simple-dftd3 1.7"], "r²SCAN+rVV10": {"core_hours": 1136.05}, "rev-vdW-DF2": {"core_hours": 105.87}, "optB88-vdW": {"core_hours": 105.7}, "HSE06-D3(BJ)": {"core_hours": 11.22, "card_hours": 0.16}, "ωB97M-V": {"core_hours": 56.86, "card_hours": 0.37}, "searches, and other runs": {"core_hours": 439.03, "card_hours": 0.26}}}